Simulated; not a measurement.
{"formula": "BaCeAuSe2S", "space_group": "Cmcm", "property": "Mössbauer parameters", "of": {"nucleus": "197Au"}, "method": {"name": "r²SCAN+rVV10", "program": "dft", "known_error": "Those of linear gold(I) were 11 to 38% too small, and those of square-planar gold(III) up to 1.9 mm/s off, most of all where the measured one is near zero. These runs use the DFT code's usual PAW data, as the ground state did."}, "notes": ["The hyperfine field rests on the calculated magnetic order, leaves out its orbital and dipolar parts, which can be as large, and isn't given as a value. It has hardly been tested at this nucleus, and may be several times off.", "Spin–orbit coupling is left out, which can move the gradients at and beside Ce and Au. In our tests it moved some heavy elements' by next to nothing, and Bi's in Bi₂Se₃ by over half.", "The gradients are those of the magnetic state, whose order, uneven filling of the orbitals or slight distortion can give a site a gradient or an asymmetry that the structure's symmetry forbids.", "The remaining notes are on the crystal's structure and ground state.", "r²SCAN leaves the 4f electron of trivalent Ce at the Fermi level, which can make an insulator a metal. A partly filled 4f shell has several states in r²SCAN, and a calculation can end in one that is up to 0.1 eV per atom above the lowest.", "Beside the open 4f shell of trivalent Ce, Eu or Yb, the gap in r²SCAN+rVV10 usually opens at the 4f levels, and was 4 to 8 times too narrow in our tests on five oxides.", "r²SCAN+rVV10 can choose the wrong magnetic order, or give one to a crystal that really has none."], "caution": "The crystal's structure or ground state is in some doubt; see the notes after the results.", "structure": {"cell": {"a": 4.281, "b": 13.966, "c": 10.698}, "sites": [["Ba", "4c", 0, 0.2599, 0.25], ["Ce", "4a", 0, 0, 0], ["Au", "4c", 0, 0.5302, 0.25], ["Se", "8f", 0, 0.3555, 0.5572], ["S", "4c", 0, 0.9258, 0.25]], "relaxed_in": "r²SCAN+rVV10", "starting_structure": "a calculated one from the Open Quantum Materials Database"}, "values": {"sites": {"Au": {"isomer_shift_mm_per_s": null, "quadrupole_splitting_mm_per_s": -0.8, "Vzz_1e21_V_per_m2": -7.27, "asymmetry": 0.48, "Vzz_axis": "along c", "contact_hyperfine_field_T": null}}}, "ground_state": {"method": "r²SCAN+rVV10", "program": "dft", "energy_above_hull_meV_per_atom": 7, "magnetic_order": "antiferromagnetic", "kind_of_order_is_decided_in_this_method": false}, "notes_on_the_results": {"notes": ["The parameters are for atoms at rest. Velocities are for the γ ray of 77.3 keV. The splitting has the sign of eQVzz, for the ground level's tabulated quadrupole moment Q of +547 mb (Stone, IAEA, INDC(NDS)-0833, 2021).", "At Au the isomer shift comes out as −1.25 mm/s.", "At Au the calculation gives a contact hyperfine field of size 0.5 T.", "By Löwdin's projections in the DFT code, Au's d orbitals hold 9.71 electrons, and dxy + dx²−y² − (dxz + dyz)/2 − dz² is +0.02, with z along the axis of Vzz. These counts move charge from anions to cations, so they compare only between sites with like neighbours, and to about 0.03 electron. A positive imbalance makes Vzz more positive, but uneven p orbitals, which aren't counted, often outweigh it.", "The isomer shift is against a source in Pt, from the density at the nucleus by a straight line that is fitted to the measured shifts of 12 sites. It misses those by nearly a fifth of their range, so the shift isn't given as a value.", "The remaining notes are on the crystal's structure and ground state.", "The magnetic order is undecided, since the states that were compared may fill their orbitals differently."]}, "run_times": {"this_property": ["r²SCAN+rVV10 single point with electric field gradients (24 atoms, 60 k-points, spin-polarised): 3.0 min on 16 vCPUs (Intel Xeon).", "r²SCAN+rVV10 single point (24 atoms, 60 k-points, spin-polarised): 2.5 min on 16 vCPUs (Intel Xeon).", "Together these used 88 vCPU-minutes."]}}